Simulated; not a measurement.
{"formula": "BaAu2SnS4", "space_group": "C222_1", "property": "point defect", "of": {"defect": "K on Ba's site"}, "method": {"name": "HSE06 supercell at one k-point, with the atoms held where r²SCAN+rVV10 left them after a search in PBEsol, and corrected for its size", "program": "VASP 6.6.1, with our DFT code for the band gap and the permittivities, and pydefect 0.10.1 for the correction", "known_error": "Only two deep acceptors' levels were checked, which were 0.06 and 0.13 eV deeper than measured."}, "notes": ["Charges from +1 to −1 were calculated, in a supercell of 48 atoms whose images lie 11.0 Å apart. There, at one mean-value k-point, away from Γ, VASP relaxed ten defect structures with PBEsol, and then, with r²SCAN+rVV10, the best at each charge that the defect held. A relaxation stops, often at its first step in the second functional, once it is predicted to gain under 4 meV more in the first or 8 meV in the second, and that gain is counted. One that runs out of steps may have up to 50 meV left. The size correction (after Kumagai and Oba) uses a static permittivity of 9.9 to 13.0 by axis.", "Only the nearest neighbours are listed, so longer bonds may be left out.", "A shallow level's depth isn't the hybrid's own, since the model takes its mass and permittivity from the study in r²SCAN."], "caution": "Some of these results are doubtful; see the notes after them.", "values": {"host_band_gap_eV": 1.48, "stable_charges": [0, -1], "transition_levels": [{"charges": "0/-1", "above_valence_band_eV": 0.05, "below_conduction_band_eV": 1.43, "kind": "shallow acceptor"}]}, "structure": {"cell": {"a": 6.709, "b": 10.991, "c": 10.955}, "sites": [["Ba", "4b", 0, 0.2201, 0.25], ["Au", "8c", 0.003, 0.0932, 0.5971], ["Sn", "4a", 0.499, 0, 0], ["S", "8c", 0.2152, 0.3222, 0.0055], ["S", "8c", 0.2137, 0.4885, 0.3202]], "relaxed_in": "r²SCAN+rVV10", "starting_structure": "a calculated one from the Open Quantum Materials Database"}, "ground_state": {"method": "r²SCAN+rVV10", "program": "our DFT code", "energy_above_hull_meV_per_atom": 0, "magnetic_order": "none"}, "notes_on_the_results": {"notes": ["VASP then ran HSE06 on two of the defect's structures and on the perfect cell, with the atoms held. Those are the states that were stable in r²SCAN or might become so, and the hybrid hasn't tested any other charge. The valence-band top is the perfect cell's highest level, moved by r²SCAN's step from its k-point to the true top, and the gap of 1.5 eV is HSE06's by our DFT code. These values leave out spin–orbit coupling, which narrows the ground state's gap by 0.08 eV.", "As the Fermi level rises through the gap, the defect's charge goes from 0 to −1. (0/−1) is shallow: no deeper state of its hole was found, and a hydrogen-like model with a calculated band mass of 0.49 free-electron masses binds it by roughly 0.05 eV. No positive state was found to be stable in the gap.", "Counting from the valence-band top, the study from r²SCAN+rVV10's energies, in the same gap, has (0/−1) shallow, about 0.05 eV from the valence-band top by a hydrogen-like model.", "At a charge of −1, it has 8 S at 3.25 to 3.48 Å and 2 Au at 3.83 Å, where Ba had 8 S at 3.24 to 3.42 Å and 2 Au at 3.83 Å.", "In HSE06 some of the charge is in a band at a charge of 0, so that state is left out.", "These further numbers aren't settled. A state at a charge of 0 isn't counted, since some of the charge is in a band. If it is counted, then by HSE06's own states, at 0 and −1, (0/−1) lies 0.04 eV inside the valence band. The energy of so spread a hole depends on the cell. At its one k-point, the perfect crystal's highest filled level lies 0.30 eV below the valence-band top, and the hole gains up to 0.11 eV by exchange with itself.", "The remaining notes are on the crystal's structure and ground state.", "At its size, the gap in r²SCAN+rVV10 is typically 20 to 40% too narrow, by our tests, and can be under half the real one."]}, "run_times": {"this_property": ["Our DFT code, r²SCAN single point, 2 runs (16 atoms): 16 s (32 k-points) and 35 s (108 k-points) on 4 vCPUs (AMD EPYC).", "Our DFT code, r²SCAN single point with band energies (16 atoms, 32 k-points, bands at 54 k-points): 18 s on 16 vCPUs (AMD EPYC).", "Our DFT code, r²SCAN single point with band energies, 2 runs (16 atoms): 30 s (63 k-points, bands at 4 k-points) and 47 s (32 k-points, bands at 8 k-points) on 4 vCPUs.", "Our DFT code, HSE06 single point with band energies (16 atoms, 63 k-points, bands at 1 k-point): 1.9 min on 32 vCPUs (AMD EPYC).", "Our DFT code, r²SCAN DFPT Γ-point phonons, permittivity and Born charges with their ground state (16 atoms, 75 k-points, further k-points of its own for the field's response): 2.8 min on 16 vCPUs (AMD EPYC).", "pydefect, finite-size charge corrections, 10 runs: 2 to 3 s each on 4 vCPUs (Intel Xeon), summing to 22 s.", "Its runs, timed or not, include those on the perfect crystal, and the semilocal search for the defect's structures."]}}